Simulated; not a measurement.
{"formula": "RaAu2(SO4)4", "space_group": "C2/m", "property": "relaxed structure and formation energy", "method": {"name": "r²SCAN", "program": "dft", "known_error": "On oxides and halides in our tests, it missed measured formation enthalpies by 0.07 eV per atom and volumes by 1% on average."}, "notes": ["A learned potential took the relaxation's first steps, and DFT finished it. No distortion of lower symmetry was looked for, except any that an order of spins or orbitals brings, so the crystal may be unstable against one.", "The values with spin–orbit coupling rest on a further run, with no atom moved. All the others leave it out.", "The hull is built from a list of measured and predicted phases of these elements, in the same method. Most of those were relaxed by a learned potential and then loosely by DFT, which in a few left the potential's cell as it was.", "In our tests the cohesive energies of 22 transition metals missed by 0.4 eV per atom on average, and a compound carries its elements' errors in proportion.", "A label such as Au1 counts that element's sites, in the structure's order.", "The formation energy is relative to bcc Ra, fcc Au, orthorhombic S₈ and O₂ molecules.", "Our list of phases has no other structure of this formula, so none was compared.", "Nearly all the compounds of Ra from which the hull is built are copies of like elements' compounds, so a missing competing phase is likelier than usual.", "Radium has no stable isotope, so this crystal is radioactive.", "In our tests on compounds of Rh, Ir, Pd, Pt or Au with oxygen or a halogen, the gap in r²SCAN was typically 30 to 50% narrower than HSE06's, which may itself be too wide."], "structure": {"cell": {"a": 9.905, "b": 9.169, "c": 9.385, "beta": 112.37}, "sites": [["Ra", "2a", 0, 0, 0], ["Au", "2c", 0, 0, 0.5], ["Au", "2d", 0, 0.5, 0.5], ["S", "8j", 0.1564, 0.2495, 0.7217], ["O", "8j", 0.0216, 0.3484, 0.6604], ["O", "8j", 0.1364, 0.1648, 0.8414], ["O", "8j", 0.1557, 0.1512, 0.5889], ["O", "8j", 0.2111, 0.1668, 0.2362]], "relaxed_in": "r²SCAN", "before_relaxation": {"source": "a guess, made by putting other elements into another crystal's structure, with its cell estimated from like compounds, by learned potentials and a fit to DFT's volumes", "space_group": "C2/m", "cell": {"a": 9.763, "b": 9.193, "c": 9.247, "beta": 111.75}, "sites": [["Ra", "2a", 0, 0, 0], ["Au", "2c", 0, 0, 0.5], ["Au", "2d", 0, 0.5, 0.5], ["S", "8j", 0.1572, 0.251, 0.7248], ["O", "8j", 0.0204, 0.3478, 0.6633], ["O", "8j", 0.1412, 0.168, 0.8504], ["O", "8j", 0.1582, 0.1507, 0.5928], ["O", "8j", 0.2096, 0.1637, 0.2355]]}}, "values": {"formation_energy_eV_per_atom": -1.359, "energy_above_hull_meV_per_atom": 0, "cohesive_energy_eV_per_atom": 4.21, "band_gap_eV": 2.29, "gap_is_direct": false, "least_direct_gap_eV": 2.3, "density_g_per_cm3": 4.23, "volume_Å3_per_atom": 17.14, "magnetic_order": "none", "formation_energy_with_spin_orbit_eV_per_atom": -1.365, "band_gap_with_spin_orbit_eV": 2.34, "least_direct_gap_with_spin_orbit_eV": 2.36, "dimensions_of_bonding": 3, "is_polar": false, "nearest_neighbours_Å": {"S–O": 1.44, "Au–O": 2.0, "Ra–O": 2.8}, "neighbours": {"Ra": "8 O (4 at 2.80 and 4 at 2.85 Å) [RaO₈ cube]", "Au1 and Au2": "4 O at 2.00 Å [AuO₄ square]", "S": "4 O (2 at 1.44, 1 at 1.53 and 1 at 1.54 Å)", "O1 and O3": "1 S at 1.53 to 1.54 Å and 1 Au at 2.00 Å (S–O–Au 121°)", "O2 and O4": "1 S at 1.44 Å and 1 Ra at 2.80 to 2.85 Å"}, "lowest_mixture_of_other_formulas": [{"formula": "AuSO4", "space_group": "Pbca", "share_of_atoms": 0.522, "formation_energy_eV_per_atom": -0.924, "structure_is_from": "the Materials Project"}, {"formula": "RaS2O7", "space_group": "P-1", "share_of_atoms": 0.435, "formation_energy_eV_per_atom": -1.934, "structure_is_by_analogy": true}, {"formula": "O2", "space_group": "C2/m", "share_of_atoms": 0.043, "formation_energy_eV_per_atom": -0.028, "structure_is_from": "the Materials Project"}], "energy_above_that_mixture_meV_per_atom": -34}, "notes_on_the_results": {"notes": ["Through its 8 O, Ra shares corners with 8 S. Through its 4 O, each Au shares corners with 4 S. Through its 4 O, S shares corners with 2 Ra and 2 Au.", "The relaxed crystal is itself among the listed phases, one built by analogy with a form of BaAu₂S₄O₁₆.", "No moments survive from a start with parallel spins.", "The band gap is indirect, from the zone-boundary point k = (0, 0, 0.5) to a point near k = (0, 0.33, 0.5). At their nearest, the two edges' k-points lie 0.23 Å⁻¹ apart. The least direct gap lies at a point near k = (0.14, 0, −0.41). Here k is in the reciprocal axes of the conventional cell."]}, "run_times": {"relaxation_and_ground_state": ["The learned potential PET-MAD, first guess at the structure, which DFT may not use (23 atoms): 10 s on 4 vCPUs (AMD EPYC).", "r²SCAN single point, 2 runs (23 atoms): 16 s (96 k-points) and 32 s (32 k-points, spin-polarised) on 16 vCPUs (Intel Xeon).", "r²SCAN single point (23 atoms, 18 k-points): 34 s on 4 vCPUs (Intel Xeon).", "r²SCAN relaxation (23 atoms, 32 k-points, 10 steps): 76 s on 16 vCPUs (Intel Xeon).", "r²SCAN single point with band energies, 3 runs (23 atoms, 30 k-points): from 9 s (bands at 15 k-points) to 23 s (bands at 43 k-points) on 16 vCPUs (Intel Xeon), summing to 49 s.", "r²SCAN+SOC single point with band energies (23 atoms, 18 k-points, bands at 13 k-points): 87 s on 16 vCPUs (Intel Xeon).", "Together these used 72 vCPU-minutes."]}}